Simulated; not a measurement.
{"material": "amorphous Nb₀.₈Ba₀.₂O₂.₂ on monolayer WS₂", "family": "amorphous insulators on monolayer channels", "design": {"channel": "WS2", "host": "Nb", "guest": "Ba", "share": 0.2, "nitrogen": 0}, "what": "one cell of amorphous Nb₀.₈Ba₀.₂O₂.₂", "formula": "Ba6Nb24O66", "method": "Quenched from the melt with the learned potential PET-MAD, which also gave the vibrations, and relaxed with its cell in r²SCAN (our DFT code). The gap with vibrations is from one snapshot, so its difference from the gap at rest is noisy. A gap is at Γ. It passes over one filled level for every 20 anions, and up to as many empty ones that are spread over fewer than ten atoms. Our DFT code is version 0.2.0, and VASP is version 6.6.1, in our patched build r10. PET-MAD gives forces in two ways, as the gradient of its energy and by a quicker direct prediction, which needn't agree with it. This cell was quenched with the gradient, and the glasses in the method's own check against measurements with the direct forces. The optical permittivity is from r²SCAN in VASP.", "check_against_measurements": {"summary": "This method failed its check, against 20 barriers for holes by photoemission on MoS₂ and WS₂ of one or more layers. A change of insulator was 1.31 eV off (root mean square), where 0.5 was allowed and predicting no change gives 1.28. The values were 1.0 eV off, and the worst, one each of TiO₂ and ZnO, 2.5 eV. Three changes of channel on silica were 0.95 eV off, against 0.57. Six conduction edges by internal photoemission were from 0.4 eV too low to 1.4 eV too high. These figures are from before hydrogen was tethered to the anions in the melt. The channel's gap, which the barrier for electrons subtracts, is unchecked, as are the density, the permittivity and the bonds.", "properties": {}}, "caveats": ["By our own rule, a cell is partly crystallised if its cations' strongest Bragg peak is over half a perfect crystal's. Glassy ones have 0.15 to 0.4 of it, and some lie between.", "The hybrid's gaps of these glasses can miss those of real films by about 2 eV either way. Silica's is 9.9 eV against a measured 8.9 (Afanas'ev and Stesmans, 2000)."], "quench_ps": 14.1, "partly_crystallised": false, "density_g_cm3": 3.982, "optical_permittivity_zz": 3.485, "gap_ev": {"r2scan": 3.759, "hse06": 4.777, "dielectric_dependent_pbe0": 5.874, "dielectric_dependent_pbe0_with_vibrations": 5.537}, "cations": {"Ba": {"anions_around": 7.0, "median_bond_angstrom": 2.76}, "Nb": {"anions_around": 5.292, "median_bond_angstrom": 1.964}}, "largest_force_left_ev_angstrom": 0.059, "structure_from_learned_potential": {"lattice_angstrom": [[12.07, 0.0, 0.0], [0.0, 12.07, 0.0], [0.0, 0.0, 12.07]], "sites_fractional": [["O", 0.0552, 0.7577, 0.3855], ["Nb", 0.2976, 0.3688, 0.7501], ["O", 0.8164, 0.6831, 0.3995], ["O", 0.829, 0.3308, 0.6486], ["Nb", 0.0127, 0.0546, 0.3394], ["O", 0.9071, 0.4167, 0.2954], ["O", 0.0537, 0.3211, 0.1128], ["Nb", 0.8044, 0.5371, 0.3382], ["O", 0.6579, 0.4869, 0.2965], ["O", 0.0619, 0.6244, 0.8374], ["O", 0.1831, 0.7693, 0.2089], ["O", 0.2501, 0.4823, 0.446], ["O", 0.6126, 0.2472, 0.6434], ["O", 0.4221, 0.1154, 0.1946], ["Nb", 0.1054, 0.5741, 0.7083], ["Nb", 0.7208, 0.0384, 0.8264], ["O", 0.1964, 0.3112, 0.8371], ["O", 0.4878, 0.5309, 0.4259], ["Nb", 0.9544, 0.716, 0.483], ["O", 0.0025, 0.0204, 0.148], ["O", 0.7351, 0.3964, 0.0843], ["O", 0.2523, 0.3029, 0.2737], ["Nb", 0.5389, 0.3839, 0.3503], ["Nb", 0.3271, 0.2342, 0.1546], ["Nb", 0.8051, 0.9783, 0.5246], ["O", 0.1284, 0.9539, 0.2931], ["O", 0.9408, 0.5441, 0.4704], ["O", 0.783, 0.9985, 0.6804], ["O", 0.8009, 0.1644, 0.8459], ["O", 0.7563, 0.4357, 0.4874], ["O", 0.7759, 0.9188, 0.9011], ["O", 0.0171, 0.4495, 0.6731], ["Nb", 0.3479, 0.5787, 0.3928], ["Ba", 0.7926, 0.9492, 0.1148], ["O", 0.4127, 0.4318, 0.8484], ["Nb", 0.7757, 0.2978, 0.9768], ["O", 0.1226, 0.4959, 0.2178], ["O", 0.4386, 0.2175, 0.0132], ["Nb", 0.8719, 0.4793, 0.5995], ["O", 0.8999, 0.8495, 0.5446], ["O", 0.0593, 0.6811, 0.6043], ["O", 0.2956, 0.7128, 0.4439], ["O", 0.5849, 0.679, 0.1492], ["O", 0.0983, 0.3354, 0.4153], ["Nb", 0.0173, 0.1715, 0.0804], ["O", 0.8738, 0.9928, 0.3594], ["O", 0.6442, 0.0903, 0.9782], ["O", 0.2604, 0.1512, 0.4678], ["Nb", 0.5133, 0.0607, 0.0582], ["Nb", 0.2103, 0.0442, 0.5748], ["Nb", 0.2563, 0.309, 0.4527], ["O", 0.8276, 0.5964, 0.6755], ["O", 0.3545, 0.8716, 0.2984], ["O", 0.0491, 0.1389, 0.9396], ["O", 0.4789, 0.3362, 0.2247], ["Ba", 0.2493, 0.0738, 0.8843], ["Nb", 0.4845, 0.13, 0.6664], ["O", 0.4237, 0.9701, 0.9816], ["Nb", 0.2235, 0.83, 0.3552], ["O", 0.1235, 0.0674, 0.6943], ["Nb", 0.0909, 0.8759, 0.1267], ["Ba", 0.9921, 0.2378, 0.7557], ["O", 0.8098, 0.5933, 0.1969], ["O", 0.2117, 0.9082, 0.4999], ["Nb", 0.2529, 0.508, 0.1304], ["Ba", 0.8716, 0.7163, 0.8765], ["O", 0.4109, 0.3291, 0.4384], ["Ba", 0.5141, 0.9968, 0.3556], ["Nb", 0.6724, 0.5663, 0.1039], ["Nb", 0.7208, 0.2736, 0.5432], ["O", 0.9676, 0.8101, 0.0723], ["O", 0.4003, 0.2449, 0.7372], ["O", 0.3509, 0.5771, 0.2348], ["O", 0.0109, 0.1957, 0.2714], ["Nb", 0.4889, 0.3671, 0.9645], ["O", 0.2522, 0.6108, 0.0296], ["O", 0.6336, 0.2744, 0.4043], ["Nb", 0.0469, 0.3631, 0.2712], ["O", 0.6795, 0.9262, 0.4782], ["O", 0.1837, 0.9056, 0.0162], ["O", 0.8766, 0.3702, 0.9017], ["O", 0.2528, 0.5236, 0.715], ["Ba", 0.3971, 0.7772, 0.0973], ["O", 0.6225, 0.3196, 0.9079], ["O", 0.5814, 0.9637, 0.156], ["O", 0.0552, 0.0737, 0.481], ["O", 0.8603, 0.1864, 0.069], ["O", 0.21, 0.1585, 0.0982], ["O", 0.533, 0.4836, 0.0495], ["O", 0.2365, 0.3248, 0.6067], ["O", 0.7245, 0.6182, 0.9762], ["O", 0.5032, 0.1062, 0.5241], ["O", 0.3429, 0.0415, 0.6648], ["O", 0.3194, 0.3811, 0.0657], ["O", 0.7974, 0.1448, 0.5096], ["O", 0.5706, 0.0419, 0.762]]}, "structure_after_r2scan": {"lattice_angstrom": [[11.654, -0.156, 0.076], [-0.156, 11.967, -0.359], [0.076, -0.359, 12.303]], "sites_fractional": [["O", 0.0419, 0.768, 0.3703], ["Nb", 0.3252, 0.3602, 0.7644], ["O", 0.8126, 0.6932, 0.4415], ["O", 0.8365, 0.3324, 0.6345], ["Nb", 0.9733, 0.0386, 0.308], ["O", 0.8917, 0.4105, 0.319], ["O", 0.0707, 0.3369, 0.1358], ["Nb", 0.804, 0.55, 0.3687], ["O", 0.6506, 0.5025, 0.3152], ["O", 0.1194, 0.6457, 0.7957], ["O", 0.1948, 0.7861, 0.1781], ["O", 0.2376, 0.4783, 0.4724], ["O", 0.6065, 0.2448, 0.6179], ["O", 0.409, 0.1098, 0.2043], ["Nb", 0.1542, 0.5732, 0.6736], ["Nb", 0.7262, 0.0587, 0.8342], ["O", 0.2076, 0.3072, 0.8385], ["O", 0.4324, 0.5251, 0.3564], ["Nb", 0.9756, 0.7294, 0.4936], ["O", 0.9876, 0.0214, 0.1177], ["O", 0.7594, 0.4472, 0.0895], ["O", 0.2526, 0.3078, 0.2873], ["Nb", 0.5283, 0.3911, 0.3351], ["Nb", 0.321, 0.226, 0.1663], ["Nb", 0.8519, 0.0004, 0.5568], ["O", 0.1111, 0.9571, 0.2686], ["O", 0.9481, 0.5542, 0.4788], ["O", 0.8313, 0.0642, 0.6951], ["O", 0.7931, 0.1972, 0.8718], ["O", 0.7518, 0.4526, 0.5008], ["O", 0.8022, 0.9442, 0.8786], ["O", 0.0392, 0.4585, 0.6638], ["Nb", 0.2778, 0.5552, 0.3462], ["Ba", 0.7748, 0.8941, 0.0776], ["O", 0.4238, 0.4201, 0.8852], ["Nb", 0.7916, 0.3303, 0.9903], ["O", 0.1227, 0.491, 0.278], ["O", 0.4303, 0.2059, 0.0275], ["Nb", 0.8825, 0.4843, 0.6071], ["O", 0.9357, 0.8613, 0.5732], ["O", 0.1058, 0.6809, 0.5752], ["O", 0.2633, 0.7015, 0.3894], ["O", 0.5999, 0.7139, 0.2062], ["O", 0.0831, 0.3221, 0.4386], ["Nb", 0.0217, 0.1739, 0.078], ["O", 0.8363, 0.9718, 0.2851], ["O", 0.6265, 0.0666, 0.9663], ["O", 0.2351, 0.1481, 0.4549], ["Nb", 0.5009, 0.0514, 0.0662], ["Nb", 0.2151, 0.046, 0.5645], ["Nb", 0.2577, 0.3114, 0.4688], ["O", 0.8405, 0.5875, 0.7051], ["O", 0.3634, 0.8811, 0.3018], ["O", 0.0467, 0.1536, 0.9363], ["O", 0.4843, 0.3353, 0.1997], ["Ba", 0.2549, 0.0764, 0.8753], ["Nb", 0.4994, 0.1149, 0.6449], ["O", 0.404, 0.9569, 0.9946], ["Nb", 0.2179, 0.8437, 0.3319], ["O", 0.1061, 0.0746, 0.6649], ["Nb", 0.0907, 0.8807, 0.1021], ["Ba", 0.9902, 0.2469, 0.7564], ["O", 0.82, 0.6106, 0.2334], ["O", 0.1994, 0.9113, 0.4802], ["Nb", 0.1836, 0.4662, 0.1176], ["Ba", 0.9347, 0.6172, 0.9189], ["O", 0.4173, 0.3303, 0.4403], ["Ba", 0.5863, 0.9149, 0.3594], ["Nb", 0.6816, 0.5994, 0.1379], ["Nb", 0.722, 0.2788, 0.5225], ["O", 0.9722, 0.7884, 0.0641], ["O", 0.4174, 0.2333, 0.7375], ["O", 0.295, 0.5693, 0.1863], ["O", 0.9936, 0.1903, 0.2657], ["Nb", 0.4833, 0.3766, 0.015], ["O", 0.1245, 0.5407, 0.0156], ["O", 0.637, 0.2928, 0.3897], ["Nb", 0.0332, 0.3506, 0.3033], ["O", 0.7231, 0.9319, 0.5203], ["O", 0.1664, 0.9102, 0.9815], ["O", 0.8913, 0.4006, 0.9031], ["O", 0.2965, 0.5075, 0.7086], ["Ba", 0.4083, 0.7587, 0.1061], ["O", 0.6215, 0.3218, 0.9657], ["O", 0.5729, 0.9551, 0.1537], ["O", 0.9883, 0.0419, 0.4566], ["O", 0.8693, 0.23, 0.0794], ["O", 0.1941, 0.1502, 0.1053], ["O", 0.5379, 0.5152, 0.0768], ["O", 0.2527, 0.3063, 0.6166], ["O", 0.735, 0.6733, 0.024], ["O", 0.5047, 0.0637, 0.5073], ["O", 0.3408, 0.0386, 0.6589], ["O", 0.3053, 0.3678, 0.0711], ["O", 0.7972, 0.1503, 0.4864], ["O", 0.5912, 0.0364, 0.7351]]}, "run_times": ["r²SCAN and HSE06 on the channel in our DFT code, 2 runs (3 to 12 atoms): 22 to 28 s each on 16 vCPUs (AMD EPYC, Intel Xeon).", "melt and quench of the film with PET-MAD, 16 runs (124 atoms): 1,020 to 2,087 s each on 4 vCPUs (AMD EPYC, Intel Xeon).", "relaxation of the sheet on the film with PET-MAD and D3, 16 runs (160 atoms): 394 to 878 s each on 4 vCPUs (AMD EPYC).", "r²SCAN+rVV10 relaxation of the stack in our DFT code, 16 runs (160 atoms): 66 to 257 s each on 16 vCPUs (AMD EPYC, Intel Xeon).", "melt, quench and vibrations of the glass with PET-MAD, on its energy's gradient, 6 runs (96 atoms): 2,501 to 3,493 s each on 4 vCPUs (AMD EPYC).", "r²SCAN relaxation of the glass in our DFT code, 6 runs (96 atoms): 275 to 470 s each on 16 vCPUs (AMD EPYC, Intel Xeon).", "levels of the glass in our DFT code, once with HSE06 and twice with dielectric-dependent PBE0, 6 runs (96 atoms): 262 to 711 s each on 16 vCPUs (AMD EPYC, Intel Xeon)."]}